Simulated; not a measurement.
{"formula": "CaLa2ThN4", "space_group": "I4/mmm", "property": "relaxed structure and formation energy", "method": {"name": "r²SCAN", "program": "our DFT code", "known_error": "On compounds other than oxides and halides in our tests, it missed measured formation enthalpies by 0.06 eV per atom and volumes by 1.6% on average. Its competing phases and elements may have used any of our builds. Put on one zero, their energies agreed within 0.13 meV per atom in nine of ten, but about one magnetic run in fifty ended in another state."}, "notes": ["A learned potential took the relaxation's first steps, and DFT finished it. No distortion of lower symmetry was looked for, except any that an order of spins or orbitals brings, so the crystal may be unstable against one.", "The values with spin–orbit coupling rest on a further run, with no atom moved. All the others leave it out. In our tests on ThN and ThTe, the coupling raised the formation energy by 0.01 eV per atom in our DFT code, but by 0.06 and 0.03 in VASP.", "The hull is built from a list of measured and predicted phases of these elements, in the same method. Most of those were relaxed by a learned potential and then loosely by DFT, which in a few left the potential's cell as it was.", "In our tests the cohesive energies of Th to Cm missed by up to 1 eV per atom.", "A label such as N1 counts that element's sites, in the structure's order.", "The formation energy is relative to fcc Ca, double hcp La, fcc Th and N₂ molecules.", "Our list of phases has no other structure of this formula, so none was compared.", "Thorium has no stable isotope, so this crystal is radioactive.", "With spin–orbit coupling a gap in r²SCAN is usually too narrow, so it needn't be nearer the real one than the gap without."], "caution": "Some of these results are doubtful; see the notes after them.", "values": {"formation_energy_eV_per_atom": -1.572, "energy_above_hull_meV_per_atom": 15, "cohesive_energy_eV_per_atom": 5.95, "band_gap_eV": 0.51, "gap_is_direct": false, "least_direct_gap_eV": 0.62, "density_g_per_cm3": 7.08, "volume_Å3_per_atom": 17.78, "magnetic_order": "none", "formation_energy_with_spin_orbit_eV_per_atom": -1.573, "band_gap_with_spin_orbit_eV": 0.22, "least_direct_gap_with_spin_orbit_eV": 0.35, "dimensions_of_bonding": 3, "is_polar": false, "nearest_neighbours_Å": {"Th–N": 2.41, "Ca–N": 2.58, "La–N": 2.59}, "neighbours": {"Ca": "6 N (4 at 2.58 and 2 at 2.94 Å) [CaN₆ octahedron, uneven bonds]", "La": "6 N (4 at 2.59 and 2 at 2.68 Å), 4 La at 3.64 Å, 4 Ca at 3.72 Å and 4 Th at 3.72 Å [LaN₆ octahedron, angles 84 to 96°]", "Th": "6 N (2 at 2.41 and 4 at 2.58 Å), 4 Ca at 3.64 Å and 8 La at 3.72 Å [ThN₆ octahedron]", "N1": "2 Ca at 2.58 Å, 2 Th at 2.58 Å and 2 La at 2.68 Å", "N2": "1 Th at 2.41 Å, 4 La at 2.59 Å and 1 Ca at 2.94 Å"}, "lowest_mixture_of_other_formulas": [{"formula": "LaN", "space_group": "I4mm", "share_of_atoms": 0.5, "formation_energy_eV_per_atom": -1.531, "structure_is_from": "our own calculations"}, {"formula": "CaThN2", "space_group": "I4_1/amd", "share_of_atoms": 0.5, "formation_energy_eV_per_atom": -1.642, "structure_is_from": "OQMD"}], "energy_above_that_mixture_meV_per_atom": 15}, "structure": {"cell": {"a": 5.153, "c": 10.711}, "sites": [["Ca", "2a", 0, 0, 0], ["La", "4d", 0, 0.5, 0.25], ["Th", "2b", 0, 0, 0.5], ["N", "4c", 0, 0.5, 0], ["N", "4e", 0, 0, 0.2746]], "relaxed_in": "r²SCAN", "before_relaxation": {"source": "a calculated one from the Alexandria database", "space_group": "I4/mmm", "cell": {"a": 5.161, "c": 10.735}, "sites": [["Ca", "2a", 0, 0, 0], ["La", "4d", 0, 0.5, 0.25], ["Th", "2b", 0, 0, 0.5], ["N", "4c", 0, 0.5, 0], ["N", "4e", 0, 0, 0.2748]]}}, "notes_on_the_results": {"notes": ["With a gap as narrow as this crystal's, r²SCAN can put the wrong valley lowest, as it does in Ge.", "Through its 6 N, Ca shares edges with 8 La and 4 Th, and corners with 4 Ca (Ca–N–Ca 180°) and 2 Th. Through its 6 N, La shares edges with 4 Ca, 4 La and 4 Th, and corners with 6 La (La–N–La 168 to 180°). Through its 6 N, Th shares edges with 4 Ca and 8 La, and corners with 2 Ca and 4 Th (Th–N–Th 180°).", "The LaN in the mixture lies 12 meV per atom below a measured form, which is in space group Fm-3m (COD 1537959).", "The relaxed crystal is itself among the listed phases, one from Alexandria.", "No moments survive from a start with parallel spins.", "The band gap is indirect, from the zone-boundary point k = (0, 0, 1) to Γ. The least direct gap lies at Γ. Here k is in the reciprocal axes of the conventional cell.", "At its size, the gap in r²SCAN is typically 20 to 40% too narrow, by our tests, and can be under half the real one."]}, "run_times": {"relaxation_and_ground_state": ["The learned potential PET-MAD, first guess at the structure, which DFT may not use (8 atoms): 13 s on 4 vCPUs (AMD EPYC).", "Our DFT code, r²SCAN single point, 4 runs (8 atoms): from 7 s (75 k-points) to 9 s (245 k-points) on 4 vCPUs (Intel Xeon), summing to 33 s.", "Our DFT code, r²SCAN relaxation (8 atoms, 128 k-points, 5 steps): 14 s on 4 vCPUs (Intel Xeon).", "Our DFT code, r²SCAN single point with band energies, 2 runs (8 atoms, 147 k-points): 8 s (bands at 6 k-points) and 17 s (bands at 100 k-points) on 4 vCPUs (Intel Xeon).", "Our DFT code, r²SCAN+SOC single point with band energies (8 atoms, 75 k-points, bands at 8 k-points): 15 s on 4 vCPUs (Intel Xeon).", "Our DFT code, r²SCAN+SOC single point with band energies (8 atoms, 75 k-points, with a search for the band edges over many further k-points): 11 s on 16 vCPUs (Intel Xeon).", "Together these used 9.6 vCPU-minutes."]}}